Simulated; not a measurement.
{"formula": "Pr2Zr2O7", "space_group": "Fd-3m", "property": "effective masses", "method": {"name": "r²SCAN without spin–orbit coupling or phonons, as the bare bands' conductivity masses, averaged over each edge's carriers at 300 K", "program": "Our DFT code and BoltzTraP2 26.3.1", "known_error": "We have no test with 4f electrons in the core, and in our tests against HSE06 with spin–orbit coupling, r²SCAN's mean masses were 8% off for the electrons of 12 semiconductors and 13% off for the holes of nine, which were mostly too light."}, "notes": ["The distance to the next band is the least at one k-point, among the states within 0.1 eV of the edge.", "Real 4f levels, which are left out, can lie within the gap, and then take the place of a band edge.", "The remaining notes are on the crystal's structure and ground state.", "Pr is calculated as trivalent, with its 4f electrons held in the core, so their moment and levels are left out. Its PAW file is pslibrary's, regenerated with an added f projector that was set by agreement with VASP.", "Pr's filled 4f level can really lie above the anions' bands, and narrow the gap greatly.", "The gap in r²SCAN is usually too narrow, unless a real 4f level lies inside it."], "structure": {"origin_choice": 2, "cell": {"a": 10.764}, "sites": [["Pr", "16c", 0, 0, 0], ["Zr", "16d", 0.5, 0.5, 0.5], ["O", "8a", 0.125, 0.125, 0.125], ["O", "48f", 0.4171, 0.125, 0.125]], "relaxed_in": "r²SCAN", "starting_structure": "a calculated one from the Materials Project"}, "values": {"electron_mass_mₑ": 0.88, "electron_density_of_states_mass_mₑ": 0.83, "effective_density_of_conduction_states_at_300_K_per_cm3": 1.9e+19, "conduction_bottom_at": "Γ", "distance_to_the_next_conduction_band_eV": 0.77, "hole_mass_mₑ": 1.7, "hole_density_of_states_mass_mₑ": 6.5, "effective_density_of_valence_states_at_300_K_per_cm3": 4.1e+20, "valence_top_at": "X", "distance_to_the_next_valence_band_eV": 0.0}, "ground_state": {"method": "r²SCAN", "program": "our DFT code", "energy_above_hull_meV_per_atom": 0, "magnetic_order_without_4f_moments": "none"}, "notes_on_the_results": {"notes": ["Two bands meet at the valence top."]}, "run_times": {"this_property": ["Our DFT code, r²SCAN single point with band energies, 3 runs (22 atoms, 3×3×3 k-mesh): from 7 s (bands at 1 k-point) to 12 s (bands at 16 k-points) on 4 vCPUs (AMD EPYC), summing to 28 s.", "Our DFT code, r²SCAN single point with band energies, 4 runs (22 atoms, 3×3×3 k-mesh): from 7 s (bands at 88 k-points) to 26 s (bands at 320 k-points) on 16 vCPUs (AMD EPYC), summing to 72 s.", "BoltzTraP2, band interpolation and Boltzmann transport (22 atoms, 8 bands, 321 irreducible k-points): 12 s on 4 vCPUs (AMD EPYC).", "Together these used 22 vCPU-minutes."]}}